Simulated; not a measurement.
{"formula": "C6H8N4O6S2", "space_group": "C2/c", "property": "orbital make-up of the electronic states", "method": {"name": "r²SCAN+rVV10, with Löwdin's projections of the states", "program": "our DFT code", "known_error": "In our tests on 61 crystals, our DFT code and VASP agreed within 0.05 eV on a centre and 1 point on a share nine times in ten, but another choice of orbitals often changes a share by 10 to 60% of itself, and typically moves a centre by 0.1 eV, or by 0.3 for an early metal's d and 0.7 for a metal's p."}, "notes": ["Our DFT code projects the states on free atoms' orbitals, made orthogonal by Löwdin's method, and our own script averages over energy, so counts and shares are approximate.", "A shell's centre is the mean energy of the middle 80% of its filled states, over all its element's atoms, and its marks are the means around their 10% and 90% points. Its count includes its share of the bonds, so a formally empty shell has one too.", "Energies are from the valence-band top, and states are counted down to −12 eV. A shell may have gaps between its marks, so its centre is a mean and needn't be a level. Weight in a distant band can pull a mark far out, and the centre too.", "The shares of the highest filled and the lowest empty state are means over any states that are degenerate with them. Those within 0.3 eV can differ, since a flatter band nearby can outweigh that state.", "The rest of the states lies in shells that aren't named, such as most elements' outer s, or in no orbital, as between the atoms.", "The remaining notes are on the crystal's structure and ground state.", "In a crystal of molecules, the gap in r²SCAN+rVV10 was typically 35 to 45% narrower than by G₀W₀ in our tests."], "caution": "Some of these results are doubtful; see the notes after them.", "values": {"filled_shells": {"C 2p": {"electrons_per_atom": 2.8, "centre_eV": -5.23, "lower_mark_eV": -10.3, "upper_mark_eV": -1.0}, "H 1s": {"electrons_per_atom": 0.6, "centre_eV": -7.75, "lower_mark_eV": -10.8, "upper_mark_eV": -5.0}, "O 2p": {"electrons_per_atom": 4.9, "centre_eV": -3.09, "lower_mark_eV": -6.8, "upper_mark_eV": -0.9}, "N 2p": {"electrons_per_atom": 3.4, "centre_eV": -6.69, "lower_mark_eV": -10.9, "upper_mark_eV": -1.6}, "S 3p": {"electrons_per_atom": 1.8, "centre_eV": -6.73, "lower_mark_eV": -11.2, "upper_mark_eV": -3.4}}, "shares_within_0.3_eV_of_the_valence_band_top_percent": {"C 2p": 72, "N 2p": 22, "O 2p": 4, "the rest": 1}, "shares_within_0.3_eV_of_the_conduction_band_bottom_percent": {"C 2p": 48, "N 2p": 45, "the rest": 6}, "shares_of_the_highest_filled_state_percent": {"C 2p": 74, "N 2p": 22, "O 2p": 3, "the rest": 1}, "shares_of_the_lowest_empty_state_percent": {"C 2p": 47, "N 2p": 47, "the rest": 6}}, "structure": {"cell": {"a": 7.566, "b": 10.274, "c": 13.113, "beta": 98.82}, "sites": [["C", "8f", 0.0189, 0.062, 0.4782], ["C", "8f", 0.0185, 0.1855, 0.9862], ["C", "8f", 0.0997, 0.0833, 0.3909], ["H", "8f", 0.0309, 0.3736, 0.4506], ["H", "8f", 0.0798, 0.216, 0.9209], ["H", "8f", 0.1505, 0.0163, 0.3388], ["H", "8f", 0.1632, 0.2642, 0.323], ["O", "8f", 0.0508, 0.4631, 0.9058], ["O", "8f", 0.2059, 0.3278, 0.7939], ["O", "8f", 0.217, 0.4336, 0.2819], ["N", "8f", 0.0373, 0.2731, 0.4508], ["N", "8f", 0.108, 0.2113, 0.3767], ["S", "8f", 0.1184, 0.4512, 0.8072]], "relaxed_in": "r²SCAN+rVV10", "starting_structure": "a measured one from the Crystallography Open Database"}, "ground_state": {"method": "r²SCAN+rVV10", "program": "our DFT code", "energy_above_hull_meV_per_atom": 217, "magnetic_order": "none"}, "notes_on_the_results": {"notes": ["What a shell has below the lowest energy that is counted, as in the 2s bands of N, O and F, is left out, so its count can be short. That limit may run through a band here, so the marks and centres of C 2p, H 1s, N 2p and S 3p may depend on it."]}, "run_times": {"this_property": ["Our DFT code, r²SCAN+rVV10 single point with density of states (52 atoms, 48 k-points, 405-point k-mesh for the density of states): 2.4 min on 16 vCPUs (Intel Xeon)."]}}